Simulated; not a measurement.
{"formula": "NiRhB", "space_group": "Fdd2", "property": "magnetic ground state among collinear orders", "method": {"name": "r²SCAN", "program": "dft", "known_error": "On metals of V to Ni other than oxides and halides in our tests, it told rightly whether a magnet has a net moment or is an antiferromagnet in 82 of 96, made strong magnets' net moments 14% too large on average, and gave moments to 13 of 22 that have no magnetic order. Its competing phases and elements may have used any of our builds. Put on one zero, their energies agreed within 0.13 meV per atom in nine of ten, but about one magnetic run in fifty ended in another state."}, "structure": {"cell": {"a": 8.318, "b": 9.635, "c": 6.463}, "sites": [["Ni", "16b", 0.0732, 0.1156, 0], ["Rh", "16b", 0.0322, 0.1336, 0.4336], ["B", "16b", 0.0425, 0.2218, 0.7174]], "relaxed_in": "r²SCAN", "starting_structure": "a calculated one from the Alexandria database"}, "values": {"magnetic_order": "none", "kind_of_order_is_decided_in_this_method": true, "net_moment_μB_per_formula_unit": 0.0}, "ground_state": {"method": "r²SCAN", "program": "dft", "energy_above_hull_meV_per_atom": 59}, "notes_on_the_results": {"notes": ["Another structure of this formula, one from Alexandria in space group C2/m, lies 17 meV per atom below the crystal.", "No lower state came from starting with parallel or opposed spins."]}}